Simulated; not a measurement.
{"formula": "CePaVO6", "space_group": "P-31c", "property": "magnetic ground state among collinear orders", "method": {"name": "r²SCAN", "program": "dft", "known_error": "On compounds of Ce, Yb and the actinides in our tests, it told rightly whether a magnet has a net moment or is an antiferromagnet in 29 of 41, and gave moments to 30 of 43 that have no magnetic order. Its competing phases and elements may have used any of our builds. Put on one zero, their energies agreed within 0.13 meV per atom in nine of ten, but about one magnetic run in fifty ended in another state."}, "notes": ["The moments are spins alone, and a site's is that within a sphere whose radius is about 0.4 of its atom's shortest bond.", "The values with spin–orbit coupling rest on a further run, with no atom moved and the spins started along c. All the others leave it out. A small change in Ce's spin doesn't show that the coupling matters little.", "The polarisation is averaged over about 0.1 eV.", "Few compounds of Pa have been made, so a missing competing phase is likelier than usual.", "r²SCAN leaves the 4f electron of trivalent Ce at the Fermi level, which can make an insulator a metal. A partly filled 4f shell has several states in r²SCAN, and a calculation can end in one that is up to 0.1 eV per atom above the lowest.", "Without a U, r²SCAN can turn an insulating oxide or halide with moments into a metal.", "r²SCAN can give a metal moments that are too large, or that the real one lacks, and can choose the wrong order.", "The moment on Ce is the spin alone, without the orbital moment, which opposes the spin and is usually larger."], "caution": "Some of these results are doubtful; see the notes after them.", "structure": {"cell": {"a": 5.462, "c": 9.855}, "sites": [["Ce", "2b", 0, 0, 0], ["Pa", "2c", "1/3", "2/3", 0.25], ["V", "2d", "2/3", "1/3", 0.25], ["O", "12i", 0.0292, 0.3706, 0.6404]], "relaxed_in": "r²SCAN", "starting_structure": "a calculated one from the Alexandria database"}, "values": {"magnetic_order": "ferromagnetic", "kind_of_order_is_decided_in_this_method": false, "net_moment_μB_per_formula_unit": 2.0, "magnetisation_T": 0.18, "site_moments_μB": {"Ce": 0.76, "V": 0.93, "O": [0.0, -0.04]}, "spin_polarisation_at_fermi_level_percent": 100, "whole_band_gap_of_the_insulating_spin_eV": 3.15, "with_spin_orbit": {"sizes_of_spin_moments_μB": {"Ce": 0.74, "V": 0.94}, "net_spin_moment_μB_per_formula_unit": 1.99}, "without_it_on_the_same_k_points": {"sizes_of_spin_moments_μB": {"Ce": 0.76, "V": 0.93}, "net_spin_moment_μB_per_formula_unit": 2.0}, "list_of_orders": [{"order": "parallel spins (0.4 μB on Ce and 1.2 μB on V)", "energy_meV_per_magnetic_atom": 0}, {"order": "spins opposed in 2/3 of the V–V pairs at 5.44 Å and 2/3 at 5.79 Å (0.2 μB on Ce and 1.2 μB on V)", "energy_meV_per_magnetic_atom": 11.7}, {"order": "spins opposed in 2/3 of the V–V pairs at 5.44 Å and 1/3 at 5.79 Å (no moment on Ce and 1.3 μB on V)", "energy_meV_per_magnetic_atom": 23}, {"order": "spins opposed in none of the V–V pairs at 5.44 Å and all at 5.79 Å (no moment on Ce and 1.3 μB on V)", "energy_meV_per_magnetic_atom": 23}]}, "ground_state": {"method": "r²SCAN", "program": "dft", "energy_above_hull_meV_per_atom": 156}, "notes_on_the_results": {"notes": ["By their coarse meshes of k-points, the list's energies can be several meV off.", "The magnetic order is undecided, since the lowest states are too close to rank with confidence. One of them has opposed spins and no net moment, and the values are for another.", "This is the lowest state found from seven collinear starts. The list's distances and energies, per Ce or V atom, are from rougher runs with fewer k-points, on the structure to which parallel spins first relaxed. With the two compared states relaxed and with the full k-points, the best other state lies 3.5 meV per Ce or V atom higher. The list leaves out the state without moments, which lies at +454.", "Parallel spins gain 11.2 meV per Ce or V atom by a distortion that changes the crystal's symmetry, to which an opposed order led, and the comparison allows for that. Much of that gain may come from another filling of the f orbitals, and not from the atoms' moves.", "A distortion to a lower symmetry strains the crystal by up to 0.9% and shifts atoms by up to 0.05 Å, which is averaged out in the structure that is given. Before that averaging, V has 6 O (2 at 1.90, 2 at 1.98 and 2 at 2.01 Å); Ce has 6 O (2 at 2.36, 2 at 2.38 and 2 at 2.42 Å).", "It is a half-metal, with its gap in the minority spin."]}}